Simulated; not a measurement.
{"formula": "SrCaSe2", "space_group": "P4/nmm", "property": "point defect", "of": {"defect": "Br on Se's site", "site": ["Se", "2c", 0.25, 0.25, 0.3809]}, "method": {"name": "r²SCAN+rVV10 supercell at one k-point, searched from several starting structures in PBEsol, corrected for its size, and set against HSE06's band edges", "program": "VASP 6.6.1, with our DFT code for the band edges and the permittivity, and pydefect 0.10.1 for the correction"}, "notes": ["Charges from +1 to −1 were calculated, in a supercell of 48 atoms whose images lie 9.6 Å apart. There, at one mean-value k-point, away from Γ, VASP relaxed eleven defect structures with PBEsol, and then, with r²SCAN+rVV10, the best at each charge that the defect held. A relaxation stops, often at its first step in the second functional, once it is predicted to gain under 4 meV more in the first or 8 meV in the second, and that gain is counted. One that runs out of steps may have up to 50 meV left. The size correction (after Kumagai and Oba) uses a static permittivity of 10.7 to 11.3 by axis. Of two sites it is on the one that is lowest at a charge of +1, by 0.11 eV in PBEsol. Its other charges were started only there, and on another site its levels may differ.", "The remaining notes are on the crystal's structure and ground state.", "The gap in r²SCAN+rVV10 is typically 20 to 30% too narrow, by our tests."], "caution": "Some of these results are doubtful; see the notes after them.", "structure": {"origin_choice": 2, "cell": {"a": 4.31, "c": 12.135}, "sites": [["Sr", "2c", 0.25, 0.25, 0.1284], ["Ca", "2c", 0.25, 0.25, 0.6216], ["Se", "2c", 0.25, 0.25, 0.3809], ["Se", "2c", 0.25, 0.25, 0.8688]], "relaxed_in": "r²SCAN+rVV10", "starting_structure": "a calculated one from the Open Quantum Materials Database"}, "values": {"host_band_gap_eV": 2.99, "stable_charges": [1, 0], "further_charges_may_be_stable": true, "transition_levels": [{"charges": "+1/0", "above_valence_band_eV": 2.95, "below_conduction_band_eV": 0.04, "kind": "shallow donor"}], "formation_energy_with_fermi_level_at_valence_band_top_eV": {"+1": -2.78, "0": 0.17}, "formation_energy_with_fermi_level_in_mid_gap_eV": -1.29, "growth_for_these_energies": {"favours_the_defect": "most", "chemical_potentials_from_elements_at_0_K_eV": {"Br": -3.58, "Se": -4.67}, "in_equilibrium_with": ["the phases into which the crystal would decompose, in its place", "elemental Ca", "solid CaSe from the Materials Project", "solid SrSe from the Materials Project", "solid SrBr₂ from the Materials Project"]}}, "ground_state": {"method": "r²SCAN+rVV10", "program": "our DFT code", "energy_above_hull_meV_per_atom": 20, "magnetic_order": "none"}, "notes_on_the_results": {"notes": ["Aligned by the mean electrostatic potential, HSE06's valence-band top lies 0.30 eV below r²SCAN+rVV10's, and its conduction-band bottom 0.19 eV above r²SCAN+rVV10's, whose gap is 2.50 eV with the supercell's settings. Unless it is said below, a deep level stays put while those edges move, so its depth changes by that edge's shift.", "The level (+1/0) is shallow: no deeper state of its electron was found by a search that began in PBEsol, and a hydrogen-like model with a calculated band mass of 0.39 free-electron masses binds it by roughly 0.043 eV.", "At a charge of +1, it has 5 Ca at 3.04 to 3.22 Å and 1 Sr at 3.17 Å, where Se had 5 Ca at 2.92 to 3.05 Å and 1 Sr at 3.06 Å.", "These energies put the crystal 20 meV per atom above its competing phases of other formulas, which is within the functional's error, so it is taken as level with them, which narrows the chemical potentials' range or fixes them.", "At a charge of −1 the extra electrons spread widely from each of the search's usual starting structures that settled in PBEsol, whose conduction band lies too low. So four distorted starting structures were relaxed again at a k-point where that band lies 0.38 eV higher. None gave a settled structure with those electrons localised in the gap. A DX centre isn't ruled out.", "Br₂ is taken as no richer than at 1000 K and 1 bar, and all else is at 0 K. With the Fermi level less than 2.78 eV above the valence-band top its energy is below zero, so it would form until it had pushed the Fermi level back.", "Only the nearest neighbours are listed, so longer bonds may be left out. HSE06 often makes so wide a gap too narrow, by a few tenths of an eV or, in the widest, by over 2 eV, so levels may lie further from one edge or both than is given, and one just inside the true gap may be missed. The edges' error also passes into the formation energies of charged states, and of those with a shallow or localised carrier.", "The remaining notes are on the crystal's structure and ground state.", "Another structure of this formula, one from Alexandria in space group R-3m, lies 10 meV per atom below the crystal."], "on_the_method": {"known_error": "Twenty donors' levels were 0.15 eV from measured ones on average, but the seven deeper than 0.1 eV were 0.4 off and the worst 1.4; formation energies were 0.5 eV off for Schottky and Frenkel pairs, nearly all in halides, and a like calculation of neutral oxygen vacancies was 0.8 eV off."}}, "run_times": {"this_property": ["Our DFT code, r²SCAN single point, 2 runs (8 atoms): 6 s (50 k-points) and 8 s (243 k-points) on 4 vCPUs (AMD EPYC).", "Our DFT code, r²SCAN single point with band energies, 4 runs (8 atoms): from 6 s (50 k-points, bands at 5 k-points) to 13 s (50 k-points, bands at 40 k-points) on 4 vCPUs (AMD EPYC), summing to 35 s.", "Our DFT code, HSE06 single point with band energies (8 atoms, 50 k-points, bands at 2 k-points): 43 s on 16 vCPUs (AMD EPYC).", "Our DFT code, r²SCAN DFPT Γ-point phonons, permittivity and Born charges with their ground state (8 atoms, 100 k-points, further k-points of its own for the field's response): 31 s on 16 vCPUs (AMD EPYC).", "pydefect, finite-size charge corrections, 10 runs: 2 s each on 4 vCPUs (AMD EPYC), summing to 20 s.", "Its runs, timed or not, include those on the perfect crystal, and any on an element, but not those behind its hull of competing phases."]}}